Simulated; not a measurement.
{"material": "amorphous Mg₀.₆Hf₀.₄O₁.₄ on monolayer MoS₂", "family": "amorphous insulators on monolayer channels", "design": {"channel": "MoS2", "host": "Mg", "guest": "Hf", "share": 0.4, "nitrogen": 0}, "what": "one periodic stack of amorphous Mg₀.₆Hf₀.₄O₁.₄ and monolayer MoS₂, with two interfaces", "formula": "Hf21Mg31Mo12H8O77S24", "method": "A stack is periodic, with one perfect trigonal prismatic sheet of 12 formula units between the two faces of a film of the insulator. The film was melted and quenched alone by the learned potential PET-MAD, with every mass set to 25 u, and four hydrogens on each face, which extra anions balance (two H₂O in an oxide). Restraints kept it within 21 Å, the anions apart, and each hydrogen on an anion near its face. That potential, with D3's dispersion, laid the sheet on the film and set the stack's height. Then r²SCAN+rVV10 relaxed its atoms for up to about eight steps at Γ, and r²SCAN at one other k-point lined up the sheet and the film's middle by the potentials at their atoms. The insulator's edges are medians over 6 cells of the glass alone, which PET-MAD quenched and r²SCAN relaxed. They are from PBE0 with 1/ε∞ of exact exchange, in one snapshot of PET-MAD's zero-point and 300 K vibrations. The sheet is cut from the 2H crystal, as r²SCAN+rVV10 relaxes that. Its edges are the free sheet's in HSE06, each moved as spin–orbit coupling moves r²SCAN's. The code is our DFT code, but for the crystal, the spin–orbit shifts and the glass's ε∞, which are VASP's.", "check_against_measurements": {"summary": "This method failed its check, against 20 barriers for holes by photoemission on MoS₂ and WS₂ of one or more layers. A change of insulator was 1.31 eV off (root mean square), where 0.5 was allowed and predicting no change gives 1.28. The values were 1.0 eV off, and the worst, one each of TiO₂ and ZnO, 2.5 eV. Three changes of channel on silica were 0.95 eV off, against 0.57. Six conduction edges by internal photoemission were from 0.4 eV too low to 1.4 eV too high. These figures are from before hydrogen was tethered to the anions in the melt. The channel's gap, which the barrier for electrons subtracts, is unchecked, as are the density, the permittivity and the bonds.", "properties": {}}, "caveats": ["The barriers rest on the dipoles of the film's faces, which the potential and the assumed amount of hydrogen set, and the standard errors leave that out. The potential feels no long-range field, and nothing keeps a film unpolarised. So a stack's barriers are for the film's middle, between faces whose own can differ by 2 eV. An insulator that is grown on a sheet may meet it quite differently, and its screening of the sheet's gap isn't included.", "A stack has a gap if r²SCAN gives it over 0.3 eV at its one k-point. The others are averaged in, and the mean is unsound if they are the majority.", "By our own rule, a cell is partly crystallised if its cations' strongest Bragg peak is over half a perfect crystal's. Glassy ones have 0.15 to 0.4 of it, and some lie between.", "The hybrid's gaps of these glasses can miss those of real films by about 2 eV either way. Silica's is 9.9 eV against a measured 8.9 (Afanas'ev and Stesmans, 2000).", "The quick quench leaves defects in some films, such as molecules of water, or silicon with under four anions."], "this_stack": {"electron_barrier_ev": 3.425, "hole_barrier_ev": 0.697, "r2scan_gap_at_one_k_point_ev": 1.254}, "mean_of_all_stacks": {"electron_barrier_ev": 3.024, "hole_barrier_ev": 1.099, "percent_with_a_gap": 100.0}, "partly_crystallised": false, "strongest_bragg_peak_of_the_cations": 0.268, "closest_pair_across_without_hydrogen": {"atoms": "S–Mg", "angstrom": 3.02}, "hydrogens_on_no_anion": 0, "oxygens_with_two_or_more_hydrogens": 0, "quench_ps": 15.0, "structure_from_learned_potential": {"lattice_angstrom": [[11.0, 0.0, 0.0], [-5.5, 9.526, 0.0], [0.0, 0.0, 24.478]], "sites_fractional": [["Mo", 0.1808, 0.6679, 0.0531], ["S", 0.8466, 0.3318, 0.9923], ["S", 0.8466, 0.3359, 0.1188], ["Mo", 0.3464, 0.001, 0.0538], ["S", 0.0126, 0.6662, 0.9891], ["S", 0.0155, 0.671, 0.115], ["Mo", 0.1794, 0.1693, 0.0538], ["S", 0.8441, 0.8349, 0.9902], ["S", 0.8471, 0.8341, 0.1173], ["Mo", 0.3461, 0.5011, 0.0547], ["S", 0.0123, 0.1685, 0.991], ["S", 0.0133, 0.1677, 0.1183], ["Mo", 0.5129, 0.8343, 0.0546], ["S", 0.1792, 0.4991, 0.9909], ["S", 0.1799, 0.5029, 0.1181], ["Mo", 0.5127, 0.335, 0.0547], ["S", 0.1804, 0.0031, 0.9897], ["S", 0.1774, 0.0015, 0.1157], ["Mo", 0.6792, 0.6679, 0.0543], ["S", 0.3469, 0.3356, 0.9909], ["S", 0.3457, 0.3346, 0.118], ["Mo", 0.8462, 0.0011, 0.0546], ["S", 0.5123, 0.6675, 0.9911], ["S", 0.5131, 0.668, 0.1181], ["Mo", 0.6793, 0.1673, 0.0556], ["S", 0.3475, 0.8345, 0.9904], ["S", 0.3456, 0.834, 0.1175], ["Mo", 0.8458, 0.5009, 0.0539], ["S", 0.5148, 0.1696, 0.9914], ["S", 0.5117, 0.1679, 0.1183], ["Mo", 0.0119, 0.8349, 0.0523], ["S", 0.6783, 0.5008, 0.9907], ["S", 0.68, 0.5021, 0.118], ["Mo", 0.0133, 0.3342, 0.0554], ["S", 0.6794, 0.0018, 0.9916], ["S", 0.6795, 0.0005, 0.1187], ["O", 0.7906, 0.5607, 0.6245], ["O", 0.2154, 0.9065, 0.2315], ["O", 0.1379, 0.8054, 0.3279], ["O", 0.5536, 0.0039, 0.2857], ["O", 0.2714, 0.8038, 0.505], ["O", 0.6511, 0.4844, 0.4238], ["O", 0.3146, 0.95, 0.6103], ["Hf", 0.3432, 0.9161, 0.2965], ["Hf", 0.2724, 0.7698, 0.7366], ["O", 0.8339, 0.2955, 0.5471], ["Mg", 0.0478, 0.0677, 0.5765], ["Hf", 0.5074, 0.6293, 0.7373], ["O", 0.4173, 0.1403, 0.3156], ["O", 0.0425, 0.2628, 0.7323], ["Hf", 0.7432, 0.9172, 0.4194], ["O", 0.4529, 0.7437, 0.5666], ["Mg", 0.5227, 0.6185, 0.5984], ["Hf", 0.9652, 0.5807, 0.6733], ["O", 0.2478, 0.1474, 0.6091], ["Mg", 0.2949, 0.427, 0.4045], ["Hf", 0.4812, 0.3192, 0.4572], ["O", 0.5142, 0.2942, 0.8178], ["O", 0.8826, 0.3489, 0.439], ["Mg", 0.0812, 0.7654, 0.4847], ["O", 0.9408, 0.1087, 0.8387], ["O", 0.7347, 0.1285, 0.7893], ["Mg", 0.8661, 0.2918, 0.7393], ["O", 0.6513, 0.8135, 0.3455], ["Mg", 0.1747, 0.9788, 0.6602], ["O", 0.406, 0.9579, 0.771], ["O", 0.2398, 0.2421, 0.2762], ["O", 0.0195, 0.9126, 0.5229], ["Mg", 0.5768, 0.1614, 0.7945], ["Mg", 0.8241, 0.7957, 0.6886], ["O", 0.8648, 0.6371, 0.8341], ["O", 0.0769, 0.6739, 0.6077], ["Mg", 0.7142, 0.9866, 0.3027], ["O", 0.7408, 0.3095, 0.3312], ["O", 0.4191, 0.4685, 0.478], ["O", 0.289, 0.2347, 0.408], ["Mg", 0.4271, 0.3301, 0.3133], ["Mg", 0.3827, 0.3057, 0.7672], ["O", 0.3186, 0.4628, 0.7128], ["O", 0.0037, 0.4819, 0.3241], ["O", 0.7263, 0.3563, 0.7497], ["Mg", 0.3472, 0.6708, 0.4813], ["O", 0.016, 0.6591, 0.415], ["O", 0.015, 0.9463, 0.3068], ["Mg", 0.6602, 0.605, 0.3524], ["Hf", 0.6844, 0.4769, 0.7972], ["O", 0.1229, 0.8186, 0.7126], ["Hf", 0.1417, 0.0888, 0.4615], ["O", 0.5335, 0.0419, 0.5289], ["O", 0.1077, 0.5631, 0.7222], ["Mg", 0.7452, 0.4, 0.573], ["O", 0.6488, 0.849, 0.8558], ["Hf", 0.2782, 0.7622, 0.5864], ["O", 0.7901, 0.3702, 0.8696], ["O", 0.7091, 0.0067, 0.6143], ["O", 0.9648, 0.8861, 0.6305], ["Mg", 0.7752, 0.9673, 0.7946], ["O", 0.5536, 0.1844, 0.433], ["O", 0.1915, 0.5211, 0.5247], ["O", 0.691, 0.711, 0.549], ["O", 0.1062, 0.2167, 0.5097], ["O", 0.9164, 0.6071, 0.2297], ["O", 0.8912, 0.6075, 0.515], ["O", 0.0388, 0.2164, 0.6192], ["O", 0.8547, 0.6451, 0.7269], ["O", 0.5545, 0.4625, 0.7299], ["O", 0.913, 0.9187, 0.7552], ["O", 0.8528, 0.6683, 0.3278], ["Hf", 0.1533, 0.6435, 0.361], ["O", 0.8757, 0.3732, 0.6629], ["Mg", 0.0171, 0.7917, 0.2633], ["O", 0.1437, 0.7422, 0.817], ["O", 0.6037, 0.8473, 0.7488], ["O", 0.7765, 0.0424, 0.4872], ["O", 0.2888, 0.609, 0.4055], ["Mg", 0.0077, 0.3637, 0.5049], ["Mg", 0.8184, 0.4902, 0.2926], ["O", 0.7321, 0.0829, 0.3798], ["Mg", 0.284, 0.9448, 0.8368], ["O", 0.1386, 0.9877, 0.8178], ["Mg", 0.861, 0.2175, 0.6143], ["Mg", 0.7122, 0.1935, 0.4825], ["Hf", 0.571, 0.1322, 0.3552], ["Mg", 0.6254, 0.6333, 0.473], ["O", 0.3502, 0.6587, 0.7833], ["Hf", 0.8757, 0.735, 0.5684], ["Hf", 0.9985, 0.7929, 0.7837], ["Mg", 0.3658, 0.9801, 0.4547], ["O", 0.5674, 0.7892, 0.4642], ["O", 0.5993, 0.6173, 0.8089], ["Hf", 0.6244, 0.9278, 0.541], ["O", 0.4665, 0.9937, 0.8686], ["Hf", 0.1756, 0.447, 0.7736], ["O", 0.6172, 0.4553, 0.2827], ["Mg", 0.5068, 0.8731, 0.8161], ["O", 0.2309, 0.1607, 0.7175], ["O", 0.3719, 0.7741, 0.6679], ["O", 0.4491, 0.5067, 0.3506], ["Mg", 0.8639, 0.2341, 0.8504], ["Mg", 0.2686, 0.398, 0.5357], ["Hf", 0.0803, 0.1241, 0.7863], ["Mg", 0.982, 0.5548, 0.8519], ["O", 0.9787, 0.0222, 0.4031], ["Hf", 0.9067, 0.2928, 0.3616], ["Hf", 0.4278, 0.1455, 0.5756], ["Hf", 0.2187, 0.2919, 0.6579], ["Hf", 0.9821, 0.8239, 0.3772], ["O", 0.6197, 0.712, 0.6671], ["Hf", 0.0732, 0.1426, 0.3292], ["O", 0.3275, 0.1264, 0.4994], ["O", 0.91, 0.1471, 0.3009], ["Mg", 0.4442, 0.6857, 0.3466], ["O", 0.5745, 0.332, 0.5279], ["O", 0.3135, 0.7191, 0.3027], ["O", 0.7965, 0.7639, 0.4251], ["O", 0.0981, 0.31, 0.3761], ["O", 0.3604, 0.4326, 0.6058], ["Mg", 0.657, 0.4013, 0.6804], ["Mg", 0.5836, 0.8812, 0.6708], ["Mg", 0.838, 0.5082, 0.4431], ["O", 0.4032, 0.9315, 0.38], ["O", 0.2363, 0.3187, 0.8101], ["O", 0.5757, 0.2559, 0.6278], ["O", 0.1561, 0.9248, 0.4299], ["O", 0.0093, 0.411, 0.8179], ["H", 0.6175, 0.5034, 0.2498], ["H", 0.2443, 0.9411, 0.1951], ["H", 0.2411, 0.1738, 0.2517], ["H", 0.9602, 0.5792, 0.2024], ["H", 0.6758, 0.8692, 0.8934], ["H", 0.7359, 0.3612, 0.9017], ["H", 0.4915, 0.0086, 0.9066], ["H", 0.6223, 0.6962, 0.835]]}, "structure_after_r2scan": {"lattice_angstrom": [[11.0, 0.0, 0.0], [-5.5, 9.526, 0.0], [0.0, 0.0, 24.478]], "sites_fractional": [["Mo", 0.2364, 0.6588, 0.0388], ["S", 0.9022, 0.3243, 0.9759], ["S", 0.905, 0.3278, 0.1037], ["Mo", 0.4037, 0.9925, 0.0395], ["S", 0.0681, 0.6579, 0.9746], ["S", 0.07, 0.6598, 0.1023], ["Mo", 0.2371, 0.1606, 0.0388], ["S", 0.9024, 0.827, 0.9752], ["S", 0.9053, 0.8272, 0.1034], ["Mo", 0.4034, 0.4933, 0.0395], ["S", 0.0702, 0.1598, 0.975], ["S", 0.0715, 0.1607, 0.1032], ["Mo", 0.5701, 0.8262, 0.0403], ["S", 0.2372, 0.4923, 0.975], ["S", 0.2365, 0.4934, 0.103], ["Mo", 0.5697, 0.3275, 0.0403], ["S", 0.2378, 0.9933, 0.9749], ["S", 0.2362, 0.993, 0.102], ["Mo", 0.7372, 0.6607, 0.04], ["S", 0.4044, 0.3277, 0.9754], ["S", 0.4022, 0.3264, 0.1035], ["Mo", 0.9049, 0.9938, 0.0397], ["S", 0.5707, 0.6605, 0.976], ["S", 0.5699, 0.6593, 0.1039], ["Mo", 0.7374, 0.1602, 0.0409], ["S", 0.4044, 0.8252, 0.9759], ["S", 0.4018, 0.8251, 0.1035], ["Mo", 0.9021, 0.4922, 0.0393], ["S", 0.5726, 0.1623, 0.9774], ["S", 0.5691, 0.1595, 0.1041], ["Mo", 0.0693, 0.8261, 0.0385], ["S", 0.7351, 0.494, 0.9763], ["S", 0.737, 0.4936, 0.1039], ["Mo", 0.0706, 0.3264, 0.0391], ["S", 0.7375, 0.9942, 0.9772], ["S", 0.7379, 0.9929, 0.1042], ["O", 0.7621, 0.55, 0.628], ["O", 0.2023, 0.9051, 0.2336], ["O", 0.1252, 0.8061, 0.3315], ["O", 0.5403, 0.0074, 0.2891], ["O", 0.2522, 0.7927, 0.5082], ["O", 0.636, 0.4841, 0.4305], ["O", 0.3031, 0.9311, 0.6071], ["Hf", 0.33, 0.9168, 0.3012], ["Hf", 0.2428, 0.7667, 0.74], ["O", 0.8195, 0.2844, 0.5487], ["Mg", 0.0325, 0.0635, 0.5839], ["Hf", 0.4823, 0.6293, 0.7385], ["O", 0.4017, 0.1413, 0.3191], ["O", 0.0045, 0.2725, 0.7528], ["Hf", 0.7309, 0.9177, 0.423], ["O", 0.4385, 0.7401, 0.5709], ["Mg", 0.5127, 0.6168, 0.6006], ["Hf", 0.9239, 0.5675, 0.6827], ["O", 0.2322, 0.1292, 0.6182], ["Mg", 0.281, 0.4249, 0.4092], ["Hf", 0.4676, 0.319, 0.4653], ["O", 0.5212, 0.3041, 0.8155], ["O", 0.8733, 0.352, 0.4423], ["Mg", 0.0675, 0.768, 0.4878], ["O", 0.9148, 0.1136, 0.8492], ["O", 0.7225, 0.1498, 0.7876], ["Mg", 0.8362, 0.2874, 0.7309], ["O", 0.6378, 0.8165, 0.3491], ["Mg", 0.1401, 0.9251, 0.6477], ["O", 0.385, 0.9547, 0.772], ["O", 0.2268, 0.2411, 0.2816], ["O", 0.0083, 0.9128, 0.528], ["Mg", 0.5474, 0.1449, 0.7997], ["Mg", 0.8031, 0.8189, 0.6939], ["O", 0.8543, 0.6569, 0.8379], ["O", 0.0534, 0.687, 0.6198], ["Mg", 0.6993, 0.9897, 0.3075], ["O", 0.7271, 0.3133, 0.3353], ["O", 0.4017, 0.4716, 0.4843], ["O", 0.2753, 0.2358, 0.4153], ["Mg", 0.4148, 0.3333, 0.3185], ["Mg", 0.3704, 0.3163, 0.7792], ["O", 0.2887, 0.4663, 0.7171], ["O", 0.9914, 0.4825, 0.3257], ["O", 0.7501, 0.4117, 0.7366], ["Mg", 0.3362, 0.667, 0.4857], ["O", 0.9993, 0.6592, 0.4176], ["O", 0.0036, 0.9488, 0.3103], ["Mg", 0.6503, 0.6082, 0.3575], ["Hf", 0.6873, 0.4986, 0.7945], ["O", 0.104, 0.8285, 0.7185], ["Hf", 0.1263, 0.0873, 0.4679], ["O", 0.5188, 0.0396, 0.5286], ["O", 0.0678, 0.561, 0.7361], ["Mg", 0.7304, 0.3793, 0.583], ["O", 0.6293, 0.8567, 0.8568], ["Hf", 0.2447, 0.7283, 0.5883], ["O", 0.7812, 0.3929, 0.8573], ["O", 0.6915, 0.0024, 0.6172], ["O", 0.9388, 0.8813, 0.6333], ["Mg", 0.7557, 0.9836, 0.797], ["O", 0.5396, 0.189, 0.4366], ["O", 0.1765, 0.5252, 0.5389], ["O", 0.6775, 0.707, 0.551], ["O", 0.0925, 0.2193, 0.5169], ["O", 0.906, 0.6115, 0.2288], ["O", 0.8868, 0.6095, 0.5193], ["O", 0.0299, 0.2106, 0.6305], ["O", 0.831, 0.6704, 0.7322], ["O", 0.527, 0.4641, 0.7328], ["O", 0.9013, 0.9424, 0.7605], ["O", 0.8414, 0.6705, 0.3292], ["Hf", 0.1371, 0.6421, 0.3647], ["O", 0.873, 0.3735, 0.6565], ["Mg", 0.0048, 0.7926, 0.2671], ["O", 0.13, 0.7589, 0.8211], ["O", 0.5874, 0.8521, 0.75], ["O", 0.7649, 0.0375, 0.4915], ["O", 0.2682, 0.6037, 0.4111], ["Mg", 0.9956, 0.3622, 0.5087], ["Mg", 0.8071, 0.4928, 0.2944], ["O", 0.7174, 0.0856, 0.3848], ["Mg", 0.2678, 0.9538, 0.8382], ["O", 0.1225, 0.0016, 0.8273], ["Mg", 0.8535, 0.2092, 0.6148], ["Mg", 0.6993, 0.1902, 0.4839], ["Hf", 0.5562, 0.1359, 0.3591], ["Mg", 0.6101, 0.6333, 0.4758], ["O", 0.3326, 0.6661, 0.7878], ["Hf", 0.8581, 0.7262, 0.5731], ["Hf", 0.9841, 0.8139, 0.7869], ["Mg", 0.3533, 0.978, 0.46], ["O", 0.5523, 0.788, 0.4668], ["O", 0.5817, 0.6188, 0.8106], ["Hf", 0.6072, 0.925, 0.5435], ["O", 0.4559, 0.0054, 0.8665], ["Hf", 0.1567, 0.456, 0.7849], ["O", 0.6038, 0.4563, 0.2855], ["Mg", 0.4771, 0.8585, 0.817], ["O", 0.2158, 0.1822, 0.7316], ["O", 0.3382, 0.7545, 0.672], ["O", 0.4383, 0.5098, 0.3563], ["Mg", 0.8682, 0.263, 0.846], ["Mg", 0.2562, 0.3976, 0.5435], ["Hf", 0.0633, 0.1381, 0.7974], ["Mg", 0.9803, 0.5817, 0.8569], ["O", 0.9656, 0.0226, 0.4075], ["Hf", 0.8926, 0.2946, 0.3649], ["Hf", 0.4112, 0.1326, 0.5806], ["Hf", 0.2154, 0.2877, 0.6649], ["Hf", 0.9699, 0.8253, 0.3805], ["O", 0.5969, 0.7117, 0.6695], ["Hf", 0.0578, 0.1428, 0.3343], ["O", 0.3119, 0.1248, 0.5058], ["O", 0.8959, 0.1481, 0.3048], ["Mg", 0.4308, 0.6875, 0.3529], ["O", 0.5618, 0.3261, 0.535], ["O", 0.3009, 0.7201, 0.308], ["O", 0.7812, 0.7618, 0.4265], ["O", 0.0831, 0.3101, 0.3807], ["O", 0.3595, 0.4245, 0.6111], ["Mg", 0.6103, 0.4042, 0.6777], ["Mg", 0.5515, 0.8754, 0.6713], ["Mg", 0.8244, 0.5081, 0.4486], ["O", 0.3913, 0.9341, 0.3841], ["O", 0.2246, 0.3321, 0.8208], ["O", 0.5573, 0.2406, 0.635], ["O", 0.143, 0.9266, 0.4337], ["O", 0.0426, 0.4485, 0.8486], ["H", 0.602, 0.5099, 0.2547], ["H", 0.2327, 0.9431, 0.1976], ["H", 0.2327, 0.1668, 0.2626], ["H", 0.9613, 0.5901, 0.2046], ["H", 0.668, 0.8936, 0.892], ["H", 0.7033, 0.3631, 0.8821], ["H", 0.492, 0.0305, 0.903], ["H", 0.6098, 0.6981, 0.8362]]}, "definitions": "The barrier for holes is the channel's valence edge less the insulator's, and that for electrons is the insulator's conduction edge less the channel's. By our own rule, the glass's valence edge passes over one filled level for every 20 anions, which in oxides usually puts it 0.2 to 0.7 eV under the highest, and with nitrogen can put it further. Its conduction edge passes over up to as many empty levels that are spread over fewer than ten atoms.", "run_times": ["r²SCAN and HSE06 on the channel in our DFT code, 2 runs (3 to 12 atoms): 8 to 30 s each on 16 vCPUs (AMD EPYC, Intel Xeon).", "melt, quench and vibrations of the glass with PET-MAD, 6 runs (113 atoms): 3,678 to 3,972 s each on 4 vCPUs (AMD EPYC).", "r²SCAN relaxation of the glass in our DFT code, 6 runs (113 atoms): 161 to 482 s each on 16 vCPUs (AMD EPYC, Intel Xeon).", "levels of the glass in our DFT code, once with HSE06 and twice with dielectric-dependent PBE0, 6 runs (113 atoms): 420 to 601 s each on 16 vCPUs (AMD EPYC).", "melt and quench of the film with PET-MAD, 16 runs (137 atoms): 1,039 to 3,076 s each on 4 vCPUs (AMD EPYC, Intel Xeon).", "relaxation of the sheet on the film with PET-MAD and D3, 16 runs (173 atoms): 224 to 671 s each on 4 vCPUs (AMD EPYC, Intel Xeon).", "r²SCAN+rVV10 relaxation of the stack in our DFT code, 16 runs (173 atoms): 75 to 170 s each on 16 vCPUs (AMD EPYC, Intel Xeon)."]}